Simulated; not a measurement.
{"fragment": "MoCl5", "formula": "MoCl5", "covered_by": "O*, 7 in the cell, or 6.2 a nm²", "face": "Mo(110)", "about": "Part of a network of reactions for the thermal atomic layer deposition of Mo on itself. The slab was cut from the crystal at rev-vdW-DF2's lattice (a = 3.149 Å), and is 6.7 Å thick, with its lowest 50% of atoms held. In rev-vdW-DF2's tests of this slab with Cl, CO and an adatom, a finer k-mesh than the energies' moved an energy of adsorption by up to 0.03 eV (1.5%), a wider cell (where the site was the same) by 0.02 eV (0.8%), and more held layers by 0.02 eV (0.9%), where the percentages are of those energies' mean size. ", "method": "Plane-wave PAW DFT in our DFT code. rev-vdW-DF2 made the structures and vibrations, from starts that learned potentials proposed, and r²SCAN+rVV10, optB88-vdW and RPBE are single points on those structures. optB88-vdW is close kin to rev-vdW-DF2, so their agreement shows little. RPBE has no dispersion, so it binds large fragments too weakly, to the slab and to each other. A star marks what is adsorbed. Energies are electronic, with no zero-point energy unless they say so. PET-MAD ran with D3 dispersion. The slab is Mo64, with its lowest 32 atoms held, in a cell of 1.12 nm² by 25 Å, with a dipole correction. Its k-mesh is 2×2 shifted for structures and 3×3 for energies, which are extrapolated from a Gaussian smearing of 0.2 eV. Each energy had a search for lower electronic states. rev-vdW-DF2's also tested for a magnet, and the other methods have spin only where it found one. In a bond or a structure the slab's atoms are marked (s) and the layer's (l), and z is from the slab's highest atom under the layer alone. Atoms count as bonded within 1.22 times the sum of their covalent radii plus 0.1 Å, and hollows of different stacking aren't told apart. Wavenumbers are with the slab held still, so by the reduced mass the stretch of a bond to one of its atoms is too low, by up to about half where that atom is much the lighter. The layer is held still too, so the stretch of a heavy atom's bond to one of its light atoms can be several times too low. The layer's copies are spectators, and whatever the equation names is added to them. Every structure has that same count, which stay whole on the slab but are arranged anew, and its energy is taken against the layer alone, as its own search arranged it, which needn't be the lowest way. What is added can squeeze the spectators into the rest of a small cell, which can cost more than on a wide face at this coverage. Only a metal atom that is added, bare or in a complex, may bond to spectators, and not if one of its ligands is their like. Any other bond to one counts as another species, and so as another step. Whether such a layer would form, or last at a process's temperature, isn't tested here.", "the_layer_alone_in_rev-vdW-DF2": {"copies_by_their_bonds": {"O to 3 Mo": 7}}, "known_errors": ["Against 9 binding energies of H, O and small molecules on Ru, Rh and Ir, derived from measurements, the mean absolute error was 0.33 eV (29% of the mean size) in rev-vdW-DF2, 0.49 (43%) in r²SCAN+rVV10, 0.33 (29%) in optB88-vdW and 0.29 (25%) in RPBE. In rev-vdW-DF2, all of them were too strong. RPBE's error is mostly that of NH₃ and two alkanes, which it binds too weakly or not at all. In rev-vdW-DF2, 7 differences between them of over 0.2 eV (0.61 on average) were 25% off, and 100% had the right sign. So rev-vdW-DF2 missed our pass mark (0.2 eV and 25%, with differences under 50% off and 85% right in sign). Trends between faces are barely tested. No measured case had a halogen, a precursor or a large ligand, or was on Mo or a compound.", "In all 26 whole reactions that were checked against tabulated enthalpies (of metal halides, carbonyls and RuO₄), all four methods put the way from the gaseous precursor to the film too far uphill, by a mean 1.6 to 1.9 eV a molecule (47% to 57% of the mean size). Their spread doesn't show this error, and how it's shared among the steps is unknown.", "That check is of clean faces. Among spectators only two values were checked, water's binding among O on Ru and CO's barrier to burning among O on Rh (with 0.44 of a layer, against the measured 0.5), and the mean absolute error was 0.18 eV (20% of the mean size) in rev-vdW-DF2, 0.33 (37%) in r²SCAN+rVV10, 0.18 (21%) in optB88-vdW and 0.27 (30%) in RPBE. These are too few for a pass.", "A lower arrangement may exist. A fragment that is no step's reactant has seldom had such a start.", "Of 161 random states and tops on covered faces, a search twice as long from another seed found one lower by over 0.1 eV for 29 (18%), by 1.12 eV at most, and only a higher one for 25. It found one for 1 of the 2 that had none.", "In 14 random cases with no spin in the narrower cells, VASP's r²SCAN+rVV10 gave the saddles' heights over their two ends within 0.008 eV of this program's on average (1.0% of their mean size), and 0.04 eV at worst."], "search": "The learned potential PET-MAD relaxed 56 starts, and then 64 changes to the lowest. The starts brought the free molecule down onto the layer or into a hole in it, or took its poses from the clean face, so a lower form may lie behind a barrier. Some were set aside, as it broke up (15 starts). Another learned potential relaxed the lowest again. DFT relaxed 5 of the proposed structures.", "reaction": "MoCl5(g) → MoCl5*", "its_energy_eV": {"covered": {"rev-vdW-DF2": -5.29, "r²SCAN+rVV10": -5.85, "optB88-vdW": -5.15, "RPBE": -3.02, "range": "2.83 eV, 59% of their mean size (0.70 eV without RPBE)", "signs": "agree"}, "clean": {"rev-vdW-DF2": -6.33, "r²SCAN+rVV10": -6.95, "optB88-vdW": -6.17, "RPBE": -4.09}}, "rise_from_the_clean_face_eV": {"rev-vdW-DF2": 1.04, "r²SCAN+rVV10": 1.1, "optB88-vdW": 1.02, "RPBE": 1.07, "range": "0.08 eV, 8% of their mean size (0.08 eV without RPBE)", "signs": "agree"}, "in_rev-vdW-DF2": {"bonded": "Mo to 4 Mo; Cl to 2 Mo (×2); Cl to 1 Mo (×2)", "bonded_on_the_clean_face": "Mo to 4 Mo; Cl to 3 Mo (×4)", "bonds_to_the_slab_Å": {"Mo1–Mo(s)": [2.73, 2.73, 2.83, 3.33], "Cl2–Mo(s)": [2.49, 2.69], "Cl3–Mo(s)": [2.49, 2.69], "Cl4–Mo(s)": [2.44], "Cl5–Mo(s)": [2.44]}, "own_bonds_Å": {"Mo1–Cl2": 2.51, "Mo1–Cl3": 2.51, "Mo1–Cl4": 2.47, "Mo1–Cl5": 2.56, "Mo1–Cl6": 2.36}, "bader_charge_e": -1.48, "bader_charges_e": {"Mo1": 1.1, "Cl2": -0.51, "Cl3": -0.51, "Cl4": -0.52, "Cl5": -0.53, "Cl6": -0.51}, "work_function_eV": {"the_layer_alone": 5.21, "with_it": 6.06}, "moment_of_the_cell_μB": 0.53, "wavenumbers_cm-1": "43 43 64 82 102 112 126 138 144 153 195 200 222 253 261 266 268 337", "to_the_nearest_spectators_Å": ["Cl3–O(l) 3.31", "Cl2–O(l) 3.32", "Cl3–O(l) 3.40"], "structure_Å": "Mo1 0.00 0.00 2.09; Cl2 1.65 1.88 2.16; Cl3 -1.23 -2.19 2.15; Cl4 -2.00 1.41 2.45; Cl5 2.08 -1.48 2.19; Cl6 0.12 -0.09 4.44; Mo(s) -2.12 1.50 0.01; Mo(s) -1.27 -1.08 -0.08; Mo(s) 0.60 1.56 -0.08; Mo(s) 1.45 -1.02 -0.13; Mo(s) 3.26 1.66 0.01; Mo(s) -0.48 -3.62 0.01; O(l) -0.64 -5.30 1.18; O(l) 4.78 2.37 1.18; O(l) -4.42 -2.75 1.12"}, "doubts": ["Some of these results are doubtful; see the notes after them."], "notes_on_the_results": {"doubts": ["On PET-MAD 15 of 56 starts of MoCl5* broke up, so it may split where it reaches the slab, as most of those starts put it in a ready hole in the layer. Its state is only the lowest that stayed whole.", "In rev-vdW-DF2 2 of 4 starts of MoCl5* on the clean face didn't stay as they were. The lowest of those became MoCl* + 4 Cl*, 1.61 eV below the given state, which may be short-lived.", "On PET-MAD 62 of 64 starts of MoCl5* on the clean face broke up, so it may split as it lands. Its state is only the lowest that stayed whole."]}, "run_times": ["a search for a fragment's layers with the learned potential PET-MAD (89 atoms): 1,288 s on 16 vCPUs (AMD EPYC).", "anneals by molecular dynamics, and relaxations with a learned potential, and not DFT (71 atoms): 128 s on one shared H100.", "relaxations with a learned potential, and not DFT, 2 runs (71 to 77 atoms): 1 to 2 s each on one shared H100.", "rev-vdW-DF2 relaxation of a slab in our DFT code, 10 runs (71 to 77 atoms): 40 to 202 s each on 16 vCPUs (AMD EPYC, Intel Xeon).", "rev-vdW-DF2 single point on a slab in our DFT code, with a search for lower electronic states, 7 runs (71 to 77 atoms): 19 to 333 s each on 16 vCPUs (AMD EPYC).", "a search for a fragment's poses with the learned potential PET-MAD (70 atoms): 334 s on 16 vCPUs (AMD EPYC).", "a search for a fragment's poses among spectators with the learned potential PET-MAD, 2 runs (77 atoms): 446 to 501 s each on 16 vCPUs (AMD EPYC).", "r²SCAN+rVV10 single point on a slab in our DFT code, with a search for lower electronic states, 4 runs (71 to 77 atoms): 125 to 321 s each on 16 vCPUs (AMD EPYC).", "optB88-vdW single point on a slab in our DFT code, with a search for lower electronic states, 4 runs (71 to 77 atoms): 41 to 320 s each on 16 vCPUs (AMD EPYC).", "RPBE single point on a slab in our DFT code, with a search for lower electronic states, 4 runs (71 to 77 atoms): 33 to 250 s each on 16 vCPUs (AMD EPYC).", "rev-vdW-DF2 force constants of an adsorbate by finite differences in our DFT code (77 atoms): 822 s on 16 vCPUs (AMD EPYC).", "rev-vdW-DF2 relaxation with a molecule's height held in our DFT code, with the learned potential PET-MAD choosing the steps (77 atoms): 251 s on 16 vCPUs (AMD EPYC)."]}